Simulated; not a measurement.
{"formula": "Sr3Cu2Zn4", "space_group": "C2/m", "property": "Bader charges", "method": {"name": "r²SCAN, with Bader's analysis of the density", "program": "our DFT code", "known_error": "In our tests on over 100 crystals, our DFT code's and VASP's mean charges of an element differed by 0.01 e in the median, and by about 0.3 e at most, in perchlorates, where our DFT code's match a calculation with all the electrons."}, "notes": ["Sites are numbered by element in the order of the structure's list, and are given only where an element's atoms differ by 0.05 e or more.", "A Bader charge is not an oxidation state: in a salt it's usually smaller, and in an alloy it also counts how the atoms share the space.", "Our own script averages the atoms' charges, and gives any maximum of the density on a bond between two like atoms of a non-metal or metalloid to those atoms.", "Electrons between the atoms, as in an electride, count as an atom's unless the density has a maximum there."], "caution": "The crystal's structure or ground state is in some doubt; see the notes after the results.", "values": {"mean_charges_e": {"Sr": 1.31, "Cu": -0.75, "Zn": -0.61}, "charges_of_unlike_sites_e": {"Zn1": -0.49, "Zn2": -0.72}, "mean_basin_volumes_Å3": {"Sr": 21.2, "Cu": 23.6, "Zn": 25.6}}, "structure": {"cell": {"a": 11.407, "b": 4.233, "c": 9.491, "beta": 111.46}, "sites": [["Sr", "2a", 0, 0, 0], ["Sr", "4i", 0.3929, 0, 0.3098], ["Cu", "4i", 0.3273, 0, 0.703], ["Zn", "4i", 0.1623, 0, 0.4347], ["Zn", "4i", 0.272, 0, 0.9364]], "relaxed_in": "r²SCAN", "starting_structure": "a calculated one from the Alexandria database"}, "ground_state": {"method": "r²SCAN", "program": "our DFT code", "energy_above_hull_meV_per_atom": 44, "magnetic_order": "none"}, "notes_on_the_results": {"notes": ["The remaining notes are on the crystal's structure and ground state.", "The crystal's relaxation moved far from the starting structure.", "Another structure of this formula, one from Alexandria in space group P-6m2, lies 15 meV per atom below the crystal."]}, "run_times": {"this_property": ["Our DFT code, r²SCAN single point with Bader charges (9 atoms, 480 k-points): 17 s on 16 vCPUs (AMD EPYC)."]}}